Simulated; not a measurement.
{"formula": "K4Nb6O17", "space_group": "Pnma", "property": "relaxed structure and ground state", "method": {"name": "revPBE+D3", "program": "dft", "in_general": "The crystal is relaxed with density functional theory in a plane-wave PAW code, using revPBE+D3, with spin. That is revPBE, a GGA functional, with the D3(BJ) correction for dispersion forces. DFT starts from a learned potential's guess (PET-MAD or PET-OMat) where that lies near the starting structure, and from the starting structure too where the guess goes far. A few collinear magnetic orders are tried wherever a moment survives, and the relaxation keeps the starting symmetry unless such an order lowers it. All this is at 0 K, for perfectly ordered crystals, without zero-point energy, spin–orbit coupling or a Hubbard U."}, "values": {"volume_Å3_per_atom": 15.68, "density_g_per_cm3": 3.87, "formation_energy_eV_per_atom": -2.48, "band_gap_eV": 2.91, "least_direct_gap_eV": 2.91, "magnetic_order": "none"}, "structure": {"cell": {"a": 33.143, "b": 7.846, "c": 6.511}, "sites": [["K", "4c", 0.0199, 0.25, 0.2118], ["K", "4c", 0.0832, 0.25, 0.672], ["K", "4c", 0.2179, 0.25, 0.3551], ["K", "4c", 0.2807, 0.25, 0.8513], ["Nb", "4c", 0.405, 0.25, 0.3615], ["Nb", "4c", 0.4515, 0.25, 0.8181], ["Nb", "8d", 0.1258, 0.0067, 0.2401], ["Nb", "8d", 0.1749, 0.0025, 0.7978], ["O", "4c", 0.0039, 0.25, 0.6255], ["O", "4c", 0.1202, 0.25, 0.2137], ["O", "4c", 0.1695, 0.25, 0.7801], ["O", "4c", 0.3422, 0.25, 0.2864], ["O", "4c", 0.38, 0.25, 0.7011], ["O", "4c", 0.4293, 0.25, 0.1097], ["O", "4c", 0.4549, 0.25, 0.5144], ["O", "8d", 0.0677, 0.5108, 0.3107], ["O", "8d", 0.1082, 0.5116, 0.9142], ["O", "8d", 0.1486, 0.0036, 0.5001], ["O", "8d", 0.1798, 0.5028, 0.0954], ["O", "8d", 0.2257, 0.523, 0.712]], "relaxed_in": "revPBE+D3", "starting_structure": "a measured one from the Crystallography Open Database", "before_relaxation": {"space_group": "Pna2_1", "cell": {"a": 33.21, "b": 6.46, "c": 7.83}, "sites": [["K", "4a", 0.0214, 0.2052, 0], ["K", "4a", 0.0819, 0.6661, 0.0043], ["K", "4a", 0.2177, 0.3547, 0.0033], ["K", "4a", 0.2209, 0.3489, 0.5058], ["Nb", "4a", 0.0499, 0.3198, 0.4928], ["Nb", "4a", 0.0954, 0.8631, 0.4925], ["Nb", "4a", 0.1252, 0.2442, 0.7553], ["Nb", "4a", 0.1272, 0.2325, 0.2395], ["Nb", "4a", 0.1741, 0.7941, 0.2464], ["Nb", "4a", 0.1741, 0.7983, 0.7542], ["O", "4a", 0.004, 0.6252, 0.9784], ["O", "4a", 0.0426, 0.017, 0.5188], ["O", "4a", 0.0683, 0.29, 0.24], ["O", "4a", 0.068, 0.3289, 0.7314], ["O", "4a", 0.0737, 0.6126, 0.4762], ["O", "4a", 0.1026, 0.9271, 0.2657], ["O", "4a", 0.1099, 0.9082, 0.7353], ["O", "4a", 0.1169, 0.2186, 0.9975], ["O", "4a", 0.1209, 0.1888, 0.4943], ["O", "4a", 0.1445, 0.5024, 0.7411], ["O", "4a", 0.1536, 0.4838, 0.2353], ["O", "4a", 0.1561, 0.777, 0.5152], ["O", "4a", 0.1676, 0.7673, 0.0042], ["O", "4a", 0.1783, 0.0952, 0.7489], ["O", "4a", 0.1902, 0.0843, 0.2451], ["O", "4a", 0.2219, 0.7217, 0.7111], ["O", "4a", 0.2279, 0.7214, 0.268]]}}, "measured": ["The calculation began from the structure of COD 1001842 (Gasperin and Bihan, Journal of Solid State Chemistry, 1982, doi:10.1016/0022-4596(82)90251-1)."], "notes_on_the_results": {"notes": ["Relaxed K₄Nb₆O₁₇: space group Pnma, 108 atoms in the primitive cell, 15.68 Å³ per atom, 3.87 g/cm³", "The crystal began in space group Pna2_1 with 108 atoms in the primitive cell, and ended within 0.03 Å of this higher symmetry.", "Neighbours: K1 has 5 O (4 at 2.61 to 2.75 and 1 at 3.22 Å) [1 more O at 3.33 Å]. K2 has 9 O at 2.65 to 3.23 Å [1 more O at 3.73 Å]. K3 has 9 O at 2.74 to 3.20 Å [1 more O at 3.37 Å]. K4 has 10 O at 2.87 to 3.49 Å [1 more O at 3.72 Å]. Nb1 and Nb3 have 6 O at 1.83 to 2.36 Å [NbO₆ octahedron, uneven bonds, angles 76 to 105°]. Nb2 has 6 O (5 at 1.77 to 2.03 and 1 at 2.49 Å) [NbO₆ octahedron, uneven bonds, angles 72 to 109°]. Nb4 has 6 O at 1.79 to 2.34 Å [NbO₆ octahedron, uneven bonds, angles 73 to 103°]. O1 has 1 Nb at 1.77 Å and 2 K at 2.65 and 2.75 Å. O2 and O6 have 2 Nb at 1.83 to 2.03 Å (165 to 175° apart) and 1 K at 3.22 to 3.23 Å. O3 has 2 Nb at 1.95 Å (167° apart) and 2 K at 2.94 and 3.20 Å. O4 has 3 Nb (2 at 2.06 and 1 at 2.14 Å). O5 has 4 Nb (2 at 2.04, 1 at 2.36 and 1 at 2.49 Å, the nearest two 162° apart) and 1 K at 3.43 Å. O7 has 2 Nb at 1.93 and 1.98 Å (118° apart) and 1 K at 2.61 Å. O8 has 2 Nb at 1.98 Å (112° apart) and 2 K at 2.67 and 3.16 Å. O9 has 3 Nb (1 at 1.95, 1 at 2.21 and 1 at 2.34 Å) and 1 K at 2.72 Å. O10 has 2 Nb at 1.85 and 2.13 Å (179° apart) and 3 K (1 at 3.11, 1 at 3.15 and 1 at 3.22 Å). O11 has 2 Nb at 1.94 and 2.02 Å (113° apart) and 2 K at 2.87 and 2.90 Å. O12 has 1 Nb at 1.79 Å and 4 K (1 at 2.74, 2 at 2.96 and 1 at 3.17 Å). The shortest Nb–Nb distance is 3.30 Å, K–K 3.66 Å and K–Nb 3.68 Å.", "DFT ends in this structure both from the starting structure and from a learned potential's guess.", "Formation energy: −2.480 eV per atom, from bcc K (space group Im-3m), bcc Nb (space group Im-3m) and O₂ molecules.", "Magnetism: no moments survive from a start with parallel spins.", "Band gap (revPBE+D3): 2.91 eV, direct, at Γ. The valence bands are as high at a point near k = (0, 0, 0.27), to within 0.01 eV. Here k is in the reciprocal axes of the conventional cell."]}, "run_times": {"this_calculation": ["The learned potential PET-MAD, first guess at the structure, which DFT may not use (108 atoms): 39 s on 4 vCPUs (AMD EPYC).", "revPBE+D3 single point, 2 runs (108 atoms, 12 k-points, spin-polarised): 69 s to 2.6 min each on 16 vCPUs.", "revPBE+D3 relaxation, 3 runs (108 atoms): from 69 s (9 k-points, 7 steps) to 5.5 min (12 k-points, 12 steps) on 16 vCPUs, summing to 8.3 min.", "revPBE+D3 single point with band energies, 2 runs (108 atoms, 12 k-points): 2.2 min (bands at 37 k-points) and 7.5 min (bands at 16 k-points) on 16 vCPUs.", "s-dftd3, D3 dispersion energies at several volumes (108 atoms): 1 s on 4 vCPUs (AMD EPYC).", "Together these used 5.9 vCPU-hours."]}}